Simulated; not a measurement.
{"formula": "TiNb2Sn", "space_group": "P4/mmm", "property": "Mössbauer parameters", "of": {"nucleus": "119Sn"}, "method": {"name": "r²SCAN", "program": "dft", "known_error": "In our tests its isomer shifts missed 27 measured ones by 0.12 mm/s on average, and its splittings were typically a quarter off, and too large for tin(II)."}, "notes": ["The parameters are for atoms at rest. Velocities are for the γ ray of 23.87 keV. The splitting has the sign of eQVzz, for the excited level's tabulated quadrupole moment Q of −132 mb (Stone, IAEA, INDC(NDS)-0833, 2021).", "The isomer shift is against CaSnO₃ or SnO₂, from the density at the nucleus by a straight line that is fitted to the measured shifts of 27 sites. How well it ranks similar crystals hasn't been tested.", "Spin–orbit coupling is left out, which can move the gradients at and beside Sn. In our tests it moved some heavy elements' by next to nothing, and Bi's in Bi₂Se₃ by over half."], "values": {"sites": {"Sn": {"isomer_shift_mm_per_s": 1.44, "quadrupole_splitting_mm_per_s": 0.03, "Vzz_1e21_V_per_m2": -0.35, "asymmetry": 0, "Vzz_axis": "along c"}}}, "structure": {"cell": {"a": 4.009, "c": 4.559}, "sites": [["Ti", "1a", 0, 0, 0], ["Nb", "2e", 0, 0.5, 0.5], ["Sn", "1c", 0.5, 0.5, 0]], "relaxed_in": "r²SCAN", "starting_structure": "a calculated one from the Alexandria database"}, "ground_state": {"method": "r²SCAN", "program": "dft", "energy_above_hull_meV_per_atom": 48, "magnetic_order": "none"}, "notes_on_the_results": {"notes": ["By Löwdin's projections, Sn's valence shell holds 1.24 s and 3.15 p electrons, of which the p orbital along the axis of Vzz holds 1.07 electrons, and the two across it 1.04 each on average. These counts move charge from anions to cations, so they compare only between sites with like neighbours, and to about 0.03 electron. In our tests an imbalance of under 0.2 electron followed the gradient poorly. In a few test crystals an s electron was worth about +3.6 mm/s of shift, and a p electron −0.4.", "The remaining notes are on the crystal's structure and ground state.", "Another structure of this formula, one from OQMD in space group Ama2, lies 10 meV per atom below the crystal."]}, "run_times": {"this_property": ["r²SCAN single point with electric field gradients (4 atoms, 13,328 k-points): 23 s on 16 vCPUs (Intel Xeon).", "r²SCAN single point with electric field gradients (4 atoms, 5,200 k-points): 53 s on 4 vCPUs (Intel Xeon).", "r²SCAN single point (4 atoms, 2,880 k-points): 30 s on 4 vCPUs (Intel Xeon).", "Together these used 12 vCPU-minutes."]}}